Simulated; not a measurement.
{"formula": "CaPd2Si2", "space_group": "I4/mmm", "property": "orbital make-up of the electronic states", "method": {"name": "r²SCAN, with Löwdin's projections of the states", "program": "our DFT code", "known_error": "In our tests on 61 crystals, our DFT code and VASP agreed within 0.05 eV on a centre and 1 point on a share nine times in ten, but another choice of orbitals often changes a share by 10 to 60% of itself, and typically moves a centre by 0.1 eV, or by 0.3 for an early metal's d and 0.7 for a metal's p."}, "notes": ["Our DFT code projects the states on free atoms' orbitals, made orthogonal by Löwdin's method, and our own script averages over energy, so counts and shares are approximate.", "A shell's centre is the mean energy of the middle 80% of its filled states, over all its element's atoms, and its marks are the means around their 10% and 90% points. Its count includes its share of the bonds, so a formally empty shell has one too.", "Energies are from the Fermi level, and states are counted down to −12 eV, or −17 for Si 3p. A shell may have gaps between its marks, so its centre is a mean and needn't be a level. Weight in a distant band can pull a mark far out, and the centre too.", "Densities of states are of both spins, and are converged to about 5%, except beside narrow peaks and in dips. Those at the Fermi level are averaged over about 0.1 eV, so beside a steep edge they take in its tail.", "The rest of the states lies in shells that aren't named, such as most elements' outer s, or in no orbital, as between the atoms. Most metals' empty p shells aren't projected on, so their neighbours' counts and shares take in part of that weight.", "The empty d shell of Ca is projected on for the shares, and not for the counts.", "The d shell of Ca is wide enough to take in part of the neighbours' states, so its weight at the Fermi level can be too high."], "structure": {"cell": {"a": 4.189, "c": 9.892}, "sites": [["Ca", "2a", 0, 0, 0], ["Pd", "4d", 0, 0.5, 0.25], ["Si", "4e", 0, 0, 0.3792]], "relaxed_in": "r²SCAN", "starting_structure": "a calculated one from the Materials Project"}, "values": {"filled_shells": {"Pd 4d": {"electrons_per_atom": 9.3, "centre_eV": -3.95, "lower_mark_eV": -5.7, "upper_mark_eV": -2.2}, "Si 3p": {"electrons_per_atom": 3.1, "centre_eV": -3.47, "lower_mark_eV": -6.4, "upper_mark_eV": -0.5}}, "states_at_the_fermi_level_per_eV_per_atom": 0.51, "mean_states_per_eV_per_atom_in_ranges_from_the_fermi_level": {"−1.5 to 0 eV": 0.49, "−0.3 to 0 eV": 0.52, "0 to 0.3 eV": 0.46, "0 to 1.5 eV": 0.35}, "shares_at_the_fermi_level_percent": {"Si 3p": 42, "Pd 4d": 29, "Ca 3d": 17, "the rest": 13}, "states_at_the_fermi_level_per_eV_per_atom_of_its_element": {"Ca 3d": 0.44, "Pd 4d": 0.37, "Si 3p": 0.53}}, "ground_state": {"method": "r²SCAN", "program": "our DFT code", "energy_above_hull_meV_per_atom": 0, "magnetic_order": "none"}, "notes_on_the_results": {"notes": ["Within 1.5 eV of the Fermi level the density of states, per eV and atom and averaged over about 0.1 eV, is highest (0.57) at −1.45 eV. It stays above half of that from −1.63 to +1.08 eV. Within 1.5 eV of the Fermi level it is lowest (0.27) at the upper end of that range."]}, "run_times": {"this_property": ["Our DFT code, r²SCAN single point with density of states, 2 runs (5 atoms, 9×9×9 k-mesh, 17×17×17 k-mesh for the density of states): 17 to 22 s each on 4 vCPUs.", "Of these, the runs added for the analysis of the shells used 68 vCPU-seconds.", "Of these, the runs added for the analysis of the Fermi level used 88 vCPU-seconds."]}}